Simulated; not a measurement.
{"formula": "CsAs4F13", "space_group": "I-4", "property": "refractive index and optical absorption", "method": {"name": "r²SCAN by independent particles, moved to HSE06's gap, without excitons, local fields, phonons or spin–orbit coupling", "program": "dft", "known_error": "In our tests on 54 crystals with direct gaps over 1.2 eV, it missed the refractive index measured below the gap by 3% on average, while Abbe numbers were about a quarter too high, and absorption near the edge was often only half the measured."}, "notes": ["The onsets rest on HSE06's gap, which is too narrow in such halides, and leave out excitons, which lower a real edge and so take back part of that error. In our tests on five, that gap lay from 1.5 eV under the measured edge of absorption to 0.3 above it.", "Coordinates of k are in the reciprocal axes of the conventional cell.", "The remaining notes are on the crystal's structure and ground state.", "The gap of a halide in r²SCAN is typically 25 to 35% too narrow, by our tests."], "values": {"refractive_index_at_long_wavelengths": 1.54, "electronic_permittivity": 2.38, "refractive_index_at_589_nm": 1.56, "refractive_index_at_589_nm_by_polarisation": {"across c": 1.55, "along c": 1.58}, "birefringence_at_long_wavelengths": 0.03, "birefringence_at_589_nm": 0.033, "abbe_number": 51, "onset_of_direct_absorption_at_1_per_μm_eV": 7.09, "onset_above_band_gap_eV": 0.22, "onset_of_direct_absorption_at_10_per_μm_eV": 7.14, "direct_absorption_at_589_nm_per_μm": 0, "efficiency_of_an_ideal_solar_cell_0.5_μm_thick_by_direct_absorption_percent": 0.0}, "structure": {"cell": {"a": 9.503, "c": 6.759}, "sites": [["Cs", "2a", 0, 0, 0], ["As", "8g", 0.0137, 0.3055, 0.4844], ["F", "2c", 0, 0.5, 0.25], ["F", "8g", 0.0764, 0.1658, 0.6367], ["F", "8g", 0.0835, 0.6463, 0.9237], ["F", "8g", 0.1141, 0.2409, 0.2885]], "relaxed_in": "r²SCAN", "starting_structure": "a measured one from the Crystallography Open Database"}, "ground_state": {"method": "r²SCAN", "program": "dft", "energy_above_hull_meV_per_atom": 0, "magnetic_order": "none"}, "notes_on_the_results": {"notes": ["Every transition is moved up by 1.04 eV, which makes the least direct gap 7.09 eV, as in HSE06. The band gap in HSE06 is 6.86 eV, and without phonons nothing is absorbed between the two.", "The transition across r²SCAN's least direct gap, at a point near k = (0.02, 0.03, 0.51), is weak: its Kane energy 2|p|²/m is 0.19 eV, as a mean over polarisations (0.00 across c and 0.56 along c). The first transition at that point whose mean Kane energy is 1 eV or more lies 0.75 eV higher. But absorption is strong just above that gap, so the transition across the least direct gap doesn't describe the edge.", "The polarisations' onsets lie close together: their spread, from where one reaches 1 per μm to where all do, is 0.01 eV.", "Up to 14 eV, the mean ε₂, smoothed, has 5 peaks, of which the lowest in energy and the most prominent are 3.3 at 8.0 eV, 2.7 at 8.7 eV, 2.2 at 9.6 eV and 2.2 at 11.8 eV."]}, "run_times": {"this_property": ["HSE06 single point with band energies (18 atoms, 3×3×3 k-mesh, bands at 5 k-points): 33 s on 16 vCPUs (AMD EPYC).", "r²SCAN single point with independent-particle optics, 2 runs (18 atoms, 4×4×4 k-mesh): 22 s (1 k-point for the optics, 42 empty bands) and 7.4 min (67 empty bands) on 4 vCPUs (AMD EPYC).", "Together these used 40 vCPU-minutes."]}}